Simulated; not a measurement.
{"formula": "Hf2N2Te", "space_group": "Immm", "property": "band gap", "method": {"name": "HSE06, without phonons or spin–orbit coupling, but for the values that name the coupling", "program": "dft", "known_error": "In our tests on 150 semiconductors to which it gave 1 to 4 eV, HSE06 missed the measured gap by 0.3 eV on average, and was up to about 1 eV too narrow in ionic ones."}, "notes": ["HSE06's band edges were sought on its k-mesh, at points where the ground state's bands lie at or near their edges, and where its own levels pointed to a narrower gap. So a place that symmetry doesn't fix is usually taken from those bands, and is only rough.", "The change that spin–orbit coupling makes to the gap is from HSE06 made self-consistent with it.", "Coordinates of k are in the reciprocal axes of the conventional cell."], "values": {"band_gap_eV": 1.54, "gap_type": "indirect", "valence_top_at": "near k = (0.47, 0, 0.01)", "conduction_bottom_at": "Γ", "least_direct_gap_eV": 1.65, "least_direct_gap_at": "Γ", "band_gap_with_spin_orbit_eV": 1.55, "least_direct_gap_with_spin_orbit_eV": 1.62}, "structure": {"cell": {"a": 3.692, "b": 4.112, "c": 12.599}, "sites": [["Hf", "4i", 0, 0, 0.1839], ["N", "4j", 0.5, 0, 0.27], ["Te", "2b", 0, 0.5, 0.5]], "relaxed_in": "r²SCAN", "starting_structure": "a calculated one from the Alexandria database"}, "ground_state": {"method": "r²SCAN", "program": "dft", "energy_above_hull_meV_per_atom": 0, "band_gap_eV": 1.11, "band_gap_with_spin_orbit_eV": 1.12, "magnetic_order": "none"}, "run_times": {"this_property": ["HSE06 single point with band energies, 2 runs (5 atoms): 10 s (48 k-points, bands at 1 k-point) and 26 s (243 k-points, bands at 7 k-points) on 16 vCPUs (AMD EPYC).", "HSE06+SOC single point with band energies (5 atoms, 48 k-points, bands at 1 k-point): 27 s on 16 vCPUs (AMD EPYC).", "Together these used 17 vCPU-minutes."]}}